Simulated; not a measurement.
{"formula": "La2Co2AlC", "space_group": "Immm", "property": "magnetic ordering temperature, exchange couplings and magnons", "method": {"name": "r²SCAN linear response, with a classical Monte Carlo", "program": "The DFT code and UppASD 6.0.2"}, "notes": ["The spins are turned slightly, with all the electrons free to relax, and the energy is mapped on E = −Σ J e·e over pairs of unit vectors, so a positive J favours parallel spins.", "The model leaves out anisotropy, which can hold a collinear order against a small gain.", "The Curie–Weiss temperature is much rougher than an ordering temperature, and can have the wrong sign where couplings compete.", "A coupling's neighbours are the number of such pairs that an atom of its first site has, on average."], "caution": "Some of these results are doubtful; see the notes after them.", "values": {"neel_temperature_K": null, "mean_field_temperature_K": null, "curie_weiss_temperature_K": -167, "model_keeps_the_order": false, "magnon_bandwidth_meV": null, "mean_spins_with_what_they_induce_μB": {"Co": 0.49}, "chief_couplings": [{"pair": "Co–Co", "distance_Å": 2.48, "neighbours": 1, "spins": "parallel", "J_meV": 10.8}, {"pair": "Co–Co", "distance_Å": 3.55, "neighbours": 1, "spins": "opposed", "J_meV": -32.6}, {"pair": "Co–Co", "distance_Å": 4.22, "neighbours": 2, "spins": "opposed", "J_meV": -4.7}, {"pair": "Co–Co", "distance_Å": 4.89, "neighbours": 2, "spins": "opposed", "J_meV": 4.5}, {"pair": "Co–Co", "distance_Å": 5.51, "neighbours": 2, "spins": "parallel", "J_meV": -2.4}, {"pair": "Co–Co", "distance_Å": 5.84, "neighbours": 4, "spins": "parallel", "J_meV": -0.6}, {"pair": "Co–Co", "distance_Å": 5.84, "neighbours": 4, "spins": "opposed", "J_meV": -0.3}, {"pair": "Co–Co", "distance_Å": 6.02, "neighbours": 2, "spins": "opposed", "J_meV": -5.2}, {"pair": "Co–Co", "distance_Å": 8.5, "neighbours": 1, "spins": "opposed", "J_meV": -1.8}]}, "structure": {"cell": {"a": 4.216, "b": 6.024, "c": 9.065}, "sites": [["La", "4i", 0, 0, 0.3109], ["Co", "4g", 0, 0.2056, 0], ["Al", "2b", 0, 0.5, 0.5], ["C", "2d", 0.5, 0, 0.5]], "relaxed_in": "r²SCAN", "starting_structure": "a calculated one, made by putting other elements into a structure from the Materials Project or the Crystallography Open Database and relaxing it with the learned potential PET-OMat"}, "ground_state": {"method": "r²SCAN", "program": "dft", "energy_above_hull_meV_per_atom": 0, "magnetic_order": "antiferromagnetic"}, "notes_on_the_results": {"notes": ["The state that began with all its spins parallel has lost its moments, and lies 13 meV per spin above this order in r²SCAN, which is far less than parallel spins do in the model. So its spins don't follow the model, and none of these values can be relied on.", "In this calculation it is a metal.", "All of one atom's couplings add up to: Co +54.2 meV. In such a sum each counts as positive where it favours this order. The model fades them out between 12 and 24 Å, and each sum is of the faded ones, though the chief couplings are given whole. In the model, parallel spins lie 49 meV per spin above this order, with the structure held.", "Cooled in UppASD, the model ends in a spiral or canted state, 3.0 meV per spin below this order. That gain is 10.1% of the cooled state's energy. In that state the Co–Co pairs at 4.22 Å that are opposed in this order have a mean cosine of −0.10, and the Co–Co pairs at 4.89 Å that are opposed in this order have a mean cosine of −0.10.", "In a classical Monte Carlo (UppASD) the cooled state orders at 85 K, against 231 K in mean field. Since that state isn't the collinear order that was calculated, neither of its temperatures is given as a value. Couplings from small turns may not hold so far from the calculated order, so they suggest only that turning some spins would lower it. Moments this small change their size as they turn, which the model leaves out, so the temperatures may be wrong by a factor of two or more.", "The response is on a k-mesh of 484 points, with a smearing of 0.1 eV.", "A metal's distant couplings converge slowly. In our test on 142 metals of up to 16 atoms, by the force theorem, a k-mesh 1.5 times as fine, with the couplings faded out by 36 Å, changed the mean-field temperature by a median 1%. It changed those stiffnesses and magnon speeds that we would give as values by a median 3%, and one in ten by over 14%, and it reversed the order's stability against small turns in 9 of the metals.", "The remaining notes are on the crystal's structure and ground state.", "DFT often gives a metal weak moments that the real one lacks, so this one's may not be real."]}, "run_times": {"this_property": ["r²SCAN single point (12 atoms, 84 k-points, spin-polarised, light settings): 15 s on 4 vCPUs (AMD EPYC).", "r²SCAN single point with exchange couplings (12 atoms, 484 k-points, spin-polarised): 23 min on 16 vCPUs (Intel Xeon).", "UppASD, classical Heisenberg Monte Carlo temperature scan with the model's ground state (4 spins and 2,024 couplings per cell, supercells of some thousands of spins): 24 min on 2 vCPUs (AMD EPYC).", "Together these used 6.9 vCPU-hours."]}}